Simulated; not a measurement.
{"fragment": "TiCpCl3", "formula": "TiC5H5Cl3", "covered_by": "H*, 24 in the cell, or 17.1 a nm²", "abbreviations": {"Cp": "cyclopentadienyl, C5H5"}, "face": "Al₃Ti(110)", "about": "Part of a network of reactions for the thermal atomic layer deposition of Al3Ti on itself. The slab was cut from the crystal at rev-vdW-DF2's lattice (a = 3.833, c = 8.610 Å), and is 8.1 Å thick, with its lowest 57% of atoms held and Al outermost. In rev-vdW-DF2 it had the lowest surface energy of 23 endings of 9 low-index faces that aren't polar, each in its smallest cell, at chemical potentials midway between those of the film's equilibria with its two neighbouring solids. In rev-vdW-DF2's tests of this slab with Cl, CO and an adatom, a finer k-mesh than the energies' moved an energy of adsorption by up to 0.03 eV (1.9%), a wider cell (where the site was the same) by 0.007 eV (0.5%), and more held layers by 0.07 eV (4.5%), where the percentages are of those energies' mean size.", "method": "Plane-wave PAW DFT in our DFT code. rev-vdW-DF2 made the structures and vibrations, from starts that learned potentials proposed, and r²SCAN+rVV10, optB88-vdW and RPBE are single points on those structures. optB88-vdW is close kin to rev-vdW-DF2, so their agreement shows little. RPBE has no dispersion, so it binds large fragments too weakly, to the slab and to each other. A star marks what is adsorbed. Energies are electronic, with no zero-point energy unless they say so. PET-MAD ran with D3 dispersion. The slab is Al66Ti18, with its lowest 48 atoms held, in a cell of 1.40 nm² by 27.5 Å, with a dipole correction. Its k-mesh is 2×2 shifted for structures and 3×3 shifted for energies, which are extrapolated from a Gaussian smearing of 0.2 eV. Each energy had a search for lower electronic states. rev-vdW-DF2's also tested for a magnet, and the other methods have spin only where it found one. In a bond or a structure the slab's atoms are marked (s) and the layer's (l), and z is from the slab's highest atom under the layer alone. Atoms count as bonded within 1.22 times the sum of their covalent radii plus 0.1 Å, and hollows of different stacking aren't told apart. Wavenumbers are with the slab held still, so by the reduced mass the stretch of a bond to one of its atoms is too low, by up to about half where that atom is much the lighter. The layer is held still too, so the stretch of a heavy atom's bond to one of its light atoms can be several times too low. The layer's copies are spectators, and whatever the equation names is added to them. Every structure has that same count, which stay whole on the slab but are arranged anew, and its energy is taken against the layer alone, as its own search arranged it, which needn't be the lowest way. What is added can squeeze the spectators into the rest of a small cell, which can cost more than on a wide face at this coverage. Only a metal atom that is added, bare or in a complex, may bond to spectators, and not if one of its ligands is their like. Any other bond to one counts as another species, and so as another step. Whether such a layer would form, or last at a process's temperature, isn't tested here.", "the_layer_alone_in_rev-vdW-DF2": {"copies_by_their_bonds": {"H to 2 Al": 11, "H to 1 Al and 1 Ti": 8, "H to 2 Al and 1 Ti": 5}}, "known_errors": ["Against 9 binding energies of H, O and small molecules on Ru, Rh and Ir, derived from measurements, the mean absolute error was 0.33 eV (29% of the mean size) in rev-vdW-DF2, 0.49 (43%) in r²SCAN+rVV10, 0.33 (29%) in optB88-vdW and 0.29 (25%) in RPBE. In rev-vdW-DF2, all of them were too strong. RPBE's error is mostly that of NH₃ and two alkanes, which it binds too weakly or not at all. In rev-vdW-DF2, 7 differences between them of over 0.2 eV (0.61 on average) were 25% off, and 100% had the right sign. So rev-vdW-DF2 missed our pass mark (0.2 eV and 25%, with differences under 50% off and 85% right in sign). Trends between faces are barely tested. No measured case had a halogen, a precursor or a large ligand, or was on Mo or a compound.", "In all 26 whole reactions that were checked against tabulated enthalpies (of metal halides, carbonyls and RuO₄), all four methods put the way from the gaseous precursor to the film too far uphill, by a mean 1.6 to 1.9 eV a molecule (47% to 57% of the mean size). Their spread doesn't show this error, and how it's shared among the steps is unknown.", "That check is of clean faces. Among spectators only two values were checked, water's binding among O on Ru and CO's barrier to burning among O on Rh (with 0.44 of a layer, against the measured 0.5), and the mean absolute error was 0.18 eV (20% of the mean size) in rev-vdW-DF2, 0.33 (37%) in r²SCAN+rVV10, 0.18 (21%) in optB88-vdW and 0.27 (30%) in RPBE. These are too few for a pass.", "A lower arrangement may exist. A fragment that is no step's reactant has seldom had such a start.", "Of 161 random states and tops on covered faces, a search twice as long from another seed found one lower by over 0.1 eV for 29 (18%), by 1.12 eV at most, and only a higher one for 25. It found one for 1 of the 2 that had none.", "In 14 random cases with no spin in the narrower cells, VASP's r²SCAN+rVV10 gave the saddles' heights over their two ends within 0.008 eV of this program's on average (1.0% of their mean size), and 0.04 eV at worst."], "search": "The learned potential PET-MAD relaxed 56 starts, and then 32 changes to the lowest. The starts brought the free molecule down onto the layer or into a hole in it, or took its poses from the clean face, so a lower form may lie behind a barrier. Some were set aside, as it broke up (1 start). Another learned potential relaxed the lowest again. DFT relaxed 7 of the proposed structures.", "reaction": "TiCpCl3(g) → TiCpCl3*", "its_energy_eV": {"covered": {"rev-vdW-DF2": -1.11, "r²SCAN+rVV10": -1.51, "optB88-vdW": -1.24, "RPBE": 0.26, "range": "1.77 eV, 172% of their mean size (0.40 eV without RPBE)", "signs": "differ, but only by RPBE's"}, "clean": {"rev-vdW-DF2": -0.92, "r²SCAN+rVV10": -1.12, "optB88-vdW": -1.07, "RPBE": -0.1}}, "rise_from_the_clean_face_eV": {"rev-vdW-DF2": -0.19, "r²SCAN+rVV10": -0.39, "optB88-vdW": -0.18, "RPBE": 0.36, "range": "0.75 eV, 268% of their mean size (0.21 eV without RPBE)", "signs": "differ, but only by RPBE's"}, "in_rev-vdW-DF2": {"bonded": "Cl to 1 Al (×3); Ti to a spectator's H", "bonded_on_the_clean_face": "Cl to 1 Al (×2)", "bonds_to_the_slab_Å": {"Cl12–Al(s)": [2.31], "Cl13–Al(s)": [2.4], "Cl14–Al(s)": [2.33]}, "own_bonds_Å": {"Ti1–C2": 2.32, "Ti1–C4": 2.38, "C2–C4": 1.42, "Ti1–C6": 2.39, "C4–C6": 1.42, "Ti1–C8": 2.34, "C6–C8": 1.42, "Ti1–C10": 2.29, "C2–C10": 1.42, "C8–C10": 1.43, "Ti1–Cl12": 2.56, "Ti1–Cl13": 2.52, "Ti1–Cl14": 2.5}, "bader_charge_e": -1.1, "bader_charges_e": {"Ti1": 1.59, "C2": -0.15, "C4": -0.12, "C6": -0.12, "C8": -0.14, "C10": -0.15, "Cl12": -0.79, "Cl13": -0.78, "Cl14": -0.76}, "work_function_eV": {"the_layer_alone": 4.11, "with_it": 3.88}, "moment_of_the_cell_μB": 1.13, "to_the_nearest_spectators_Å": ["Ti1–H(l) 1.85", "Cl14–H(l) 2.57", "Cl14–H(l) 2.71"], "structure_Å": "Ti1 0.00 0.00 2.79; C2 0.41 -0.18 5.07; H3 1.38 0.11 5.45; C4 0.02 -1.48 4.66; H5 0.66 -2.36 4.66; C6 -1.31 -1.43 4.19; H7 -1.88 -2.26 3.78; C8 -1.77 -0.10 4.32; H9 -2.75 0.27 4.02; C10 -0.71 0.68 4.86; H11 -0.74 1.75 5.06; Cl12 -1.40 2.04 2.13; Cl13 1.78 1.72 2.31; Cl14 1.80 -1.64 2.24; Al(s) -1.01 2.51 -0.10; Al(s) 1.81 2.49 0.04; Al(s) 1.89 -2.06 -0.05; H(l) -0.83 -1.18 1.63; H(l) 3.45 -2.84 0.67; H(l) 3.22 -0.69 0.13"}, "doubts": ["Some of these results are doubtful; see the notes after them."], "notes_on_the_results": {"doubts": ["TiCpCl3* on the clean face has a moment in r²SCAN+rVV10 that differs from rev-vdW-DF2's by over 2 μB, so that energy may include the slab's own magnetism."]}, "run_times": ["a search for a fragment's layers with the learned potential PET-MAD (117 atoms): 3,284 s on 16 vCPUs (AMD EPYC).", "anneals by molecular dynamics, and relaxations with a learned potential, and not DFT (108 atoms): 107 s on one shared H100.", "relaxations with a learned potential, and not DFT, 2 runs (108 to 122 atoms): 2 s each on one shared H100.", "rev-vdW-DF2 relaxation of a slab in our DFT code, 12 runs (108 to 122 atoms): 65 to 1,567 s each on 16 vCPUs (AMD EPYC, Intel Xeon).", "rev-vdW-DF2 single point on a slab in our DFT code, with a search for lower electronic states, 3 runs (108 atoms): 59 to 300 s each on 16 vCPUs (AMD EPYC, Intel Xeon).", "a search for a fragment's poses with the learned potential PET-MAD (98 atoms): 446 s on 16 vCPUs (AMD EPYC).", "a search for a fragment's poses among spectators with the learned potential PET-MAD (122 atoms): 615 s on 16 vCPUs (Intel Xeon).", "r²SCAN+rVV10 single point on a slab in our DFT code, with a search for lower electronic states (108 atoms): 124 s on 16 vCPUs (AMD EPYC).", "optB88-vdW single point on a slab in our DFT code, with a search for lower electronic states (108 atoms): 44 s on 16 vCPUs (AMD EPYC).", "RPBE single point on a slab in our DFT code, with a search for lower electronic states (108 atoms): 29 s on 16 vCPUs (AMD EPYC).", "rev-vdW-DF2 single point on a slab in our DFT code, with a search for lower electronic states (122 atoms): 113 s on 32 vCPUs (AMD EPYC).", "rev-vdW-DF2 force constants of an adsorbate by finite differences in our DFT code, 3 runs (122 atoms): 631 to 1,002 s each on 16 vCPUs (AMD EPYC, Intel Xeon).", "r²SCAN+rVV10 single point on a slab in our DFT code, with a search for lower electronic states (122 atoms): 329 s on 32 vCPUs (AMD EPYC).", "optB88-vdW single point on a slab in our DFT code, with a search for lower electronic states (122 atoms): 99 s on 32 vCPUs (AMD EPYC).", "RPBE single point on a slab in our DFT code, with a search for lower electronic states (122 atoms): 82 s on 32 vCPUs (AMD EPYC)."]}